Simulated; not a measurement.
{"formula": "BaLa2Ni4Ga2", "space_group": "C2/m", "property": "orbital make-up of the electronic states", "method": {"name": "r²SCAN, with Löwdin's projections of the states", "program": "our DFT code", "known_error": "In our tests on 61 crystals, our DFT code and VASP agreed within 0.05 eV on a centre and 1 point on a share nine times in ten, but another choice of orbitals often changes a share by 10 to 60% of itself, and typically moves a centre by 0.1 eV, or by 0.3 for an early metal's d and 0.7 for a metal's p."}, "notes": ["Our DFT code projects the states on free atoms' orbitals, made orthogonal by Löwdin's method, and our own script averages over energy, so counts and shares are approximate.", "A shell's centre is the mean energy of the middle 80% of its filled states, over all its element's atoms, and its marks are the means around their 10% and 90% points. Its count includes its share of the bonds, so a formally empty shell has one too.", "Energies are from the Fermi level, and states are counted down to −12 eV, or −17 for Ba 5p, La 5d, Ga 4s and Ga 4p. A shell may have gaps between its marks, so its centre is a mean and needn't be a level. Weight in a distant band can pull a mark far out, and the centre too.", "Densities of states are of both spins, and are converged to about 5%, except beside narrow peaks and in dips. Those at the Fermi level are averaged over about 0.1 eV, so beside a steep edge they take in its tail.", "The rest of the states lies in shells that aren't named, such as most elements' outer s, or in no orbital, as between the atoms. Most metals' empty p shells aren't projected on, so their neighbours' counts and shares take in part of that weight.", "The empty d shell of Ba is projected on for the shares, and not for the counts.", "The d shells of Ba and La are wide enough to take in part of the neighbours' states, so their weight in the filled states and at the Fermi level can be too high.", "The f shell of La is empty in the free atom, so its count is mixed in from other states, and its weight in the filled states and at the Fermi level depends much on the projection.", "These states are calculated without spin–orbit coupling, which would split Ba 5p."], "values": {"filled_shells": {"Ba 5p": {"electrons_per_atom": 5.9, "centre_eV": -13.74, "lower_mark_eV": -13.9, "upper_mark_eV": -13.0}, "La 5d": {"electrons_per_atom": 2.3, "centre_eV": -2.02, "lower_mark_eV": -5.2, "upper_mark_eV": -0.3}, "La 4f": {"electrons_per_atom": 0.2, "centre_eV": -1.51, "lower_mark_eV": -3.1, "upper_mark_eV": -0.3}, "Ni 3d": {"electrons_per_atom": 8.9, "centre_eV": -1.79, "lower_mark_eV": -2.8, "upper_mark_eV": -0.9}, "Ga 4s": {"electrons_per_atom": 1.3, "centre_eV": -6.79, "lower_mark_eV": -7.8, "upper_mark_eV": -3.4}, "Ga 4p": {"electrons_per_atom": 2.6, "centre_eV": -2.49, "lower_mark_eV": -4.7, "upper_mark_eV": -0.4}}, "states_at_the_fermi_level_per_eV_per_atom": 0.69, "mean_states_per_eV_per_atom_in_ranges_from_the_fermi_level": {"−1.5 to 0 eV": 1.14, "−0.3 to 0 eV": 0.62, "0 to 0.3 eV": 0.75, "0 to 1.5 eV": 0.78}, "shares_at_the_fermi_level_percent": {"Ni 3d": 34, "La 5d": 27, "Ga 4p": 18, "Ba 5d": 8, "La 4f": 2, "Ga 4s": 1, "the rest": 10}, "states_at_the_fermi_level_per_eV_per_atom_of_its_element": {"Ba 5d": 0.46, "La 5d": 0.82, "La 4f": 0.074, "Ni 3d": 0.52, "Ga 4s": 0.029, "Ga 4p": 0.56}}, "structure": {"cell": {"a": 10.978, "b": 4.209, "c": 8.098, "beta": 100}, "sites": [["Ba", "2a", 0, 0, 0], ["La", "4i", 0.3813, 0, 0.6135], ["Ni", "4i", 0.0949, 0, 0.6321], ["Ni", "4i", 0.2526, 0, 0.908], ["Ga", "4i", 0.317, 0, 0.2155]], "relaxed_in": "r²SCAN", "starting_structure": "a calculated one from the Open Quantum Materials Database"}, "ground_state": {"method": "r²SCAN", "program": "our DFT code", "energy_above_hull_meV_per_atom": 68, "magnetic_order": "none"}, "notes_on_the_results": {"notes": ["Within 1.5 eV of the Fermi level the density of states, per eV and atom and averaged over about 0.1 eV, is highest (2.42) at the lower end of that range. Within 1.5 eV of the Fermi level it is lowest (0.62) at −0.20 eV."]}, "run_times": {"this_property": ["Our DFT code, r²SCAN single point with density of states, 2 runs (9 atoms, 405 k-points, 2,601-point k-mesh for the density of states): 42 to 49 s each on 16 vCPUs (AMD EPYC).", "Of these, the runs added for the analysis of the shells (methods run: r²SCAN) used 11 vCPU-minutes.", "Of these, the runs added for the analysis of the Fermi level (methods run: r²SCAN) used 13 vCPU-minutes.", "A calculation may also rest on runs that weren't added for it."]}}